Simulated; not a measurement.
{"material": "amorphous In₅₀Ga₂₆Zn₁₅Sn₉ oxide", "family": "amorphous oxide semiconductors", "design": {"base": "In", "second": "Ga", "second_percent": 26, "third": "Zn", "third_percent": 15, "fourth": "Sn", "fourth_percent": 9}, "nominal_atomic_percent": {"Ga": 10.53, "In": 20.24, "O": 59.51, "Sn": 3.64, "Zn": 6.07}, "method": "One cell of this glass, which learned potentials quenched from the melt and DFT then relaxed. One cell's values scatter about the glass's. Springs kept the hot anions from pairing. So fast a quench leaves more disorder than a real glass has, and the composition may really crystallise or unmix. VASP then calculated the cells in r²SCAN+rVV10 at one k-point, without spin. A cell counts as relaxed if no force is over 0.15 eV/Å. A learned potential proposes how the ions follow a strain or a field, and directions in which it slides are pinned. That can leave one cell's modulus a fifth too high. The moduli are Voigt's averages, an upper bound. Neighbours are counted within 1.32 times the cation's usual distance to its three nearest anions, and their means are over the cations. The mean bond length averages each kind of bond's median. The formation energy is from the elements' crystals and molecules, whose runs had their own cutoff and k-meshes, with no correction. The electrons' responses are plain r²SCAN's. The spectrum is of independent electrons on a finer mesh, with the empty bands raised by HSE06's shift. Tauc's line is fitted where α is 30,000 to 200,000 per cm, and no gap is given where it ends well below the cells' lowest transitions. The index is at 633 nm, from ε∞ in a finite field, with that spectrum's dispersion.", "check_against_measurements": {"summary": "Against measurements on dense films and bulk glasses of oxides and oxynitrides, this method's mean error, and its root-mean-square error in a change, were: density 1% low and 5% (45 cases); Young's modulus 18% low and 21% (29 cases); index 1% high and 3% (34 cases); dielectric constant κ 3% low and 37% (76 cases); Tauc gap 13% low and 23% (31 cases, and 1 with no value). Over amorphous materials of all sorts, they were 1% high and 2% for 50 bond lengths, and 1% high and 13% for 53 coordination numbers. No formation energy or thermal conductivity was compared.", "properties": {"density": {"bar": "met", "least_change_taken_as_resolved": "12%"}, "Young's modulus": {"bar": "missed, with an error in a change of 21% (23% among films), against a bar of 11% and 64% for predicting no change", "least_change_taken_as_resolved": "26%"}, "refractive index": {"bar": "missed, with an error in a change of 4.1% among films, against a bar of 3.5% and 19% for predicting no change", "least_change_taken_as_resolved": "7%"}, "dielectric constant κ": {"bar": "missed, with an error in a change of 37% (45% among films), against a bar of 15% and 90% for predicting no change", "least_change_taken_as_resolved": "57%"}, "mean bond length": {"bar": "missed, with an error in a change of 2.7% among films, against a bar of 2% and 22% for predicting no change", "least_change_taken_as_resolved": "4%"}, "mean coordination number": {"bar": "missed, with an error in a change of 13% (15% among films), against a bar of 10% and 69% for predicting no change", "least_change_taken_as_resolved": "17%"}}}, "atoms_in_the_cell": {"Ga": 11, "In": 21, "O": 60, "Sn": 3, "Zn": 6}, "density_g_per_cm3": 6.326, "youngs_modulus_gpa": 117.368, "mean_coordination": 5.22, "mean_bond_length_angstrom": 2.068, "formation_energy_ev_per_atom": -1.829, "bulk_modulus_gpa": 113.991, "shear_modulus_gpa": 44.176, "failures": [], "structure_from_the_learned_potential": {"cubic_cell_side_angstrom": 10.898, "positions_angstrom": {"Ga": [[3.189, 5.617, 0.937], [0.588, 4.45, 1.974], [4.885, 2.731, 0.041], [1.674, 10.701, 3.863], [5.369, 5.301, 3.584], [3.404, 7.805, 3.6], [2.829, 4.328, 7.443], [2.48, 10.084, 6.918], [2.241, 2.323, 1.635], [6.67, 9.264, 7.626], [2.535, 4.777, 4.232]], "In": [[8.119, 6.566, 9.001], [9.214, 9.372, 2.957], [9.794, 9.802, 9.442], [0.43, 4.263, 9.524], [6.329, 4.609, 6.99], [1.012, 9.384, 1.121], [10.077, 1.846, 0.421], [9.116, 2.181, 8.257], [7.804, 1.764, 5.437], [6.606, 0.535, 9.932], [2.009, 0.854, 9.672], [10.218, 6.651, 0.53], [3.891, 8.75, 9.512], [10.435, 10.179, 6.105], [4.452, 1.938, 4.448], [4.115, 10.528, 1.458], [0.702, 7.164, 7.971], [7.795, 7.21, 5.231], [9.627, 4.589, 6.078], [1.305, 2.04, 6.492], [4.18, 7.212, 6.422]], "O": [[0.492, 0.976, 4.906], [5.584, 10.612, 2.9], [5.303, 8.078, 8.027], [3.502, 1.517, 0.506], [2.562, 4.084, 2.176], [7.842, 8.773, 9.049], [3.483, 0.714, 5.98], [10.147, 6.105, 9.282], [8.654, 0.687, 9.717], [8.46, 0.233, 3.938], [5.507, 9.753, 10.752], [2.197, 3.788, 5.78], [2.711, 6.583, 4.855], [8.065, 7.13, 0.312], [2.671, 9.231, 2.66], [9.078, 5.851, 4.28], [4.467, 8.597, 4.863], [1.271, 5.567, 0.552], [1.283, 2.632, 10.605], [9.786, 8.564, 4.862], [1.066, 0.288, 7.674], [2.896, 1.103, 3.086], [9.521, 3.3, 9.949], [10.404, 8.854, 7.726], [8.137, 10.203, 1.291], [2.701, 9.898, 10.887], [0.148, 6.217, 6.178], [9.736, 4.91, 1.578], [7.136, 9.06, 5.894], [2.87, 2.552, 8.087], [9.252, 3.124, 4.534], [2.584, 8.298, 7.687], [6.239, 0.135, 7.86], [10.785, 3.3, 7.446], [4.349, 4.423, 0.074], [6.797, 4.928, 2.55], [0.006, 8.376, 10.541], [10.709, 7.768, 2.409], [4.136, 6.425, 2.52], [7.419, 8.083, 3.24], [5.463, 2.635, 6.32], [1.596, 9.541, 5.343], [0.218, 0.138, 10.646], [6.447, 2.079, 3.858], [6.602, 5.205, 9.022], [3.805, 6.938, 10.559], [3.543, 10.731, 8.488], [8.15, 6.039, 6.936], [8.743, 2.145, 1.987], [5.901, 6.028, 5.253], [1.805, 5.402, 8.495], [5.463, 2.216, 9.269], [9.031, 0.686, 6.773], [6.171, 1.625, 0.819], [0.199, 10.54, 2.664], [0.452, 2.533, 2.15], [4.23, 4.002, 4.128], [0.816, 5.205, 3.651], [4.345, 5.347, 7.491], [7.989, 3.322, 6.92]], "Sn": [[7.224, 0.879, 2.383], [10.828, 6.89, 4.298], [4.588, 1.404, 7.627]], "Zn": [[8.538, 4.062, 2.922], [7.432, 6.586, 2.013], [6.118, 9.332, 4.226], [4.893, 5.734, 9.553], [7.206, 8.853, 0.214], [10.151, 1.647, 3.516]]}}, "structure_relaxed_by_dft": {"cubic_cell_side_angstrom": 10.865, "positions_angstrom": {"Ga": [[3.173, 5.616, 0.937], [0.554, 4.435, 1.975], [4.897, 2.74, 0.033], [1.674, 10.669, 3.841], [5.355, 5.316, 3.562], [3.382, 7.809, 3.594], [2.82, 4.312, 7.434], [2.465, 10.043, 6.891], [2.234, 2.337, 1.601], [6.666, 9.237, 7.594], [2.523, 4.754, 4.204]], "In": [[8.081, 6.559, 8.976], [9.188, 9.327, 2.939], [9.78, 9.789, 9.387], [0.431, 4.254, 9.51], [6.308, 4.593, 6.987], [1.0, 9.359, 1.107], [10.028, 1.825, 0.436], [9.098, 2.18, 8.243], [7.758, 1.737, 5.445], [6.596, 0.527, 9.892], [2.012, 0.858, 9.639], [10.192, 6.638, 0.514], [3.88, 8.731, 9.477], [10.386, 10.144, 6.066], [4.412, 1.958, 4.441], [4.102, 10.511, 1.439], [0.696, 7.145, 7.97], [7.779, 7.185, 5.207], [9.601, 4.57, 6.06], [1.302, 2.025, 6.478], [4.162, 7.19, 6.409]], "O": [[0.491, 0.966, 4.898], [5.581, 10.541, 2.856], [5.303, 8.044, 8.008], [3.508, 1.513, 0.481], [2.552, 4.094, 2.177], [7.83, 8.768, 9.028], [3.44, 0.723, 5.957], [10.104, 6.075, 9.245], [8.633, 0.693, 9.697], [8.429, 0.208, 3.946], [5.486, 9.729, 10.709], [2.214, 3.754, 5.761], [2.655, 6.577, 4.826], [8.052, 7.116, 0.303], [2.653, 9.228, 2.645], [9.066, 5.836, 4.261], [4.436, 8.598, 4.874], [1.252, 5.553, 0.548], [1.296, 2.632, 10.589], [9.761, 8.523, 4.839], [1.051, 0.277, 7.67], [2.892, 1.115, 3.064], [9.496, 3.291, 9.939], [10.369, 8.821, 7.68], [8.137, 10.182, 1.274], [2.686, 9.872, 10.843], [0.153, 6.185, 6.182], [9.667, 4.914, 1.572], [7.14, 9.044, 5.861], [2.862, 2.534, 8.087], [9.21, 3.094, 4.542], [2.581, 8.263, 7.663], [6.226, 0.149, 7.805], [10.766, 3.292, 7.437], [4.321, 4.42, 0.065], [6.77, 4.875, 2.532], [0.028, 8.348, 10.467], [10.714, 7.74, 2.393], [4.125, 6.435, 2.507], [7.406, 8.044, 3.208], [5.434, 2.637, 6.297], [1.579, 9.487, 5.313], [0.22, 0.141, 10.615], [6.407, 2.041, 3.862], [6.585, 5.179, 9.02], [3.771, 6.941, 10.53], [3.548, 10.69, 8.455], [8.118, 6.02, 6.918], [8.703, 2.139, 1.995], [5.875, 6.033, 5.237], [1.81, 5.397, 8.489], [5.47, 2.225, 9.222], [9.002, 0.671, 6.775], [6.161, 1.61, 0.816], [0.179, 10.524, 2.647], [0.44, 2.523, 2.152], [4.229, 4.002, 4.106], [0.773, 5.146, 3.672], [4.337, 5.335, 7.471], [7.96, 3.303, 6.916]], "Sn": [[7.201, 0.863, 2.385], [10.835, 6.871, 4.305], [4.576, 1.4, 7.601]], "Zn": [[8.503, 4.025, 2.927], [7.492, 6.509, 2.011], [6.099, 9.296, 4.209], [4.873, 5.736, 9.523], [7.171, 8.822, 0.236], [10.117, 1.626, 3.513]]}}, "run_times": ["melt and quench on the learned potential PET-MAD-S 1.6 (with VASP's single points, to correct its pressure), 6 runs (99 to 101 atoms): 2,676 to 5,544 s each on 16 vCPUs (AMD EPYC, Intel Xeon).", "r²SCAN+rVV10 relaxation in VASP, 6 runs (99 to 101 atoms): 3,470 to 10,617 s each on 16 vCPUs (AMD EPYC, Intel Xeon).", "r²SCAN response to a field in VASP, 4 runs (99 to 101 atoms): 2,036 to 5,368 s each on 16 vCPUs (AMD EPYC, Intel Xeon).", "r²SCAN+rVV10 force constants in VASP, 4 runs (99 to 101 atoms): 1,707 to 2,677 s each on 16 vCPUs (AMD EPYC, Intel Xeon).", "r²SCAN+rVV10 elastic constants in VASP, 6 runs (99 to 101 atoms): 2,658 to 4,852 s each on 16 vCPUs (AMD EPYC, Intel Xeon).", "HSE06 levels in VASP, 4 runs (99 to 101 atoms): 322 to 504 s each on 16 vCPUs (AMD EPYC, Intel Xeon).", "r²SCAN optical spectrum in VASP, 4 runs (99 to 101 atoms): 1,495 to 2,657 s each on 16 vCPUs (AMD EPYC, Intel Xeon)."]}